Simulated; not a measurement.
{"series": "Selective deposition: a molecule's loss from a layer of each inhibitor on amorphous Ta₂O₅ with 4.7 OH per nm², by H₂ [hydrogen]", "what_changes": "the inhibitor", "about": "These values are gathered from the members' own records, and the series may have further members that aren't given here. A pair of members is compared in the methods that have both. The methods disagree on it if two put it in opposite orders, each by more than any stated margin, and it's otherwise too close to tell if one is within that margin. Signs are counted likewise. A percentage is null where the mean size is within the margin. Agreement between methods doesn't show that they're right.", "quantities": [{"quantity": "the energy of the fastest reaction's top, from the reactants, in eV", "methods_and_checks": ["Each member is the first loss from one small, full layer, of a molecule from its better-held half (or of the nearest pairs, for a disulfide). A molecule's going back as it came is left out of the losses by heat. Which sorts were searched depends on what lies near those molecules, such as a proton of the face's, so a difference between members may be their packings' doing. A lower path, or another reaction altogether, may exist. Plane-wave PAW DFT on slabs in the DFT code. Learned potentials proposed the structures, r²SCAN+rVV10 converged them, and any other method is a single point on those. Energies have no zero-point terms. The fastest of the searched reactions is taken for each member, by transition-state theory at 250 °C and 10 Pa, so its sort can change along the series. No rate can exceed the gas's collisions with a site. A star marks what is bound to the surface, and an amorphous face is one small patch, whose sites may not be typical. A product can fall back until its by-product leaves, or until a further step uses it up, which is assumed to take a second. An H atom that splits off an arriving molecule on a metal is assumed not to return. This method's transition states missed our check against measurements: r²SCAN+rVV10 put 18 of 19, mostly of small molecules on silicon and metals, lower against the gas than experiments do, and was off by 0.38 eV on average (76% of their mean size, or 3.7 decades in a rate at 250 °C), and rev-vdW-DF2 by 0.30 eV (59%). A second check judged r²SCAN+rVV10's mean errors by pass marks that we fixed beforehand. Its measurements are mostly of small molecules, and its desorptions mostly of weakly bound ones, near 200 K. The 55 free-energy barriers to desorption from metals were 22% off, mostly too high, which passes, but is no better than guessing one value for all (rev-vdW-DF2 was 30% off, mostly too low, and misses). Without Au and Ag r²SCAN+rVV10's error is 32%, which would miss. The 31 on bare oxides and graphite were 18% off, which passes (rev-vdW-DF2 was 29% off, and misses). The 20 prefactors of desorption were 1.5 decades off, mostly too high, which only just passes, but is no better than guessing one value for all. The 16 free-energy barriers to a first reaction on metals were 26% off, mostly too low, which misses (rev-vdW-DF2 was 26% off, mostly too low, and misses). The 14 free-energy barriers to a layer's decomposition on metals were 51% off, mostly too high, which misses, and is no better than guessing one value for all (rev-vdW-DF2 was 50% off, and misses). The worst was four times too high, in a perfect layer that left its fragments no free site, and 3 more layers gave no value. The 10 chances that a precursor reacts at a collision were 4.2 decades off, too high in 8, which misses, and is no better than guessing one value for all (rev-vdW-DF2 was 4.0 decades off, too high in 8, and misses). About half of those references are our estimates from the dose that saturates a face, whereas the calculation is for its best site. The 12 chances that H₂ or CH₄ reacts at a collision with a metal were 1.6 decades off, too high in 12, which passes (rev-vdW-DF2 was 1.0 decades off, too high in 10, and passes). The 43 full layers' densities were 27% off, which misses. On metals the outcome was right for 42 of 43 molecules that react on heating, and 18 of 27 that leave whole, which misses. Another 5 of its slowest cases hadn't ended. No rate was checked for a precursor of Mo, Ru or Hf, on a native oxide, or for any precursor on a layer. These are calculated steps on ideal slabs, and no forecast of whether or where a film grows, even where the methods agree. A rule that we built on such steps called 22 of 50 published cases of selective deposition rightly (44%), where always saying “no selectivity” gets 25."], "members": [{"member": "AcOH [acetic acid]", "note": "C₂H₃O₂* + H₂ → AcOH + H*. In r²SCAN+rVV10 its products lie 0.62 eV above that top, which can matter more to its rate. The face has rearranged under the bound molecule, in that 1 of its Ta–O bonds parted. The binding includes that, and no barrier to it was searched for. The layer is crowded, in that its weakest molecule gains up to 0.5 eV less than a lone one in r²SCAN+rVV10. Any one molecule's loss can relieve that, so a fast loss may only thin the layer.", "r²SCAN+rVV10": 1.13, "rev-vdW-DF2": 1.13, "optB88-vdW": 1.14, "HSE06-D3(BJ)": 1.06, "ωB97M-V": 1.28}, {"member": "BuPO₃H₂ [butylphosphonic acid]", "note": "C₄H₁₀O₃P* + H₂ → BuPO₃H₂ + H*. In r²SCAN+rVV10 its products lie 1.98 eV above that top, which can matter more to its rate. The layer is crowded, in that its weakest molecule gains 0.7 eV less than a lone one in r²SCAN+rVV10. Any one molecule's loss can relieve that, so a fast loss may only thin the layer.", "r²SCAN+rVV10": 0.75, "rev-vdW-DF2": 0.67, "optB88-vdW": 0.7, "HSE06-D3(BJ)": 0.7, "ωB97M-V": 0.92}, {"member": "BuSH [butanethiol]", "note": "C₄H₉S* + H₂ → BuSH + H*. In r²SCAN+rVV10 its products lie 0.43 eV above that top, which can matter more to its rate.", "r²SCAN+rVV10": 1.13, "rev-vdW-DF2": 1.18, "optB88-vdW": 1.2, "HSE06-D3(BJ)": 1.18, "ωB97M-V": 1.24}, {"member": "EtOH [ethanol]", "note": "C₂H₅O* + H₂ → EtOH + H*. A stretch of its way has no located saddle, and a higher one may lie there. Its top has no imaginary vibration among the atoms that were moved, so it's very flat, or needs more of the face to move. Where a top has no imaginary vibration, its softest one is taken as the reaction's. In r²SCAN+rVV10 its products lie 0.78 eV above that top, which can matter more to its rate. The layer is crowded, in that its weakest molecule gains 0.4 eV less than a lone one in r²SCAN+rVV10. Any one molecule's loss can relieve that, so a fast loss may only thin the layer.", "r²SCAN+rVV10": 1.16, "rev-vdW-DF2": 1.12, "optB88-vdW": 1.19, "HSE06-D3(BJ)": 1.11, "ωB97M-V": 1.31}, {"member": "Hacac [acetylacetone (enol)]", "note": "C₅H₇O₂* + H₂ → Hacac + H*. In r²SCAN+rVV10 its products lie 1.17 eV above that top, which can matter more to its rate. The layer is crowded, in that its weakest molecule gains 1.1 eV less than a lone one in r²SCAN+rVV10. Any one molecule's loss can relieve that, so a fast loss may only thin the layer.", "r²SCAN+rVV10": 1.03, "rev-vdW-DF2": 1.09, "optB88-vdW": 1.14, "HSE06-D3(BJ)": 0.99, "ωB97M-V": 1.2}, {"member": "Si(nPr)(OMe)₃ [trimethoxy(propyl)silane]", "note": "C₅H₁₃O₃Si* + H₂ → C₅H₁₄O₃Si + H*. In r²SCAN+rVV10 its products lie 1.22 eV above that top, which can matter more to its rate. The layer is crowded, in that its weakest molecule gains 0.3 eV less than a lone one in r²SCAN+rVV10. Any one molecule's loss can relieve that, so a fast loss may only thin the layer.", "r²SCAN+rVV10": 1.8, "rev-vdW-DF2": 1.77, "optB88-vdW": 1.86, "HSE06-D3(BJ)": 1.77, "ωB97M-V": 1.94}, {"member": "SiMe₂(NMe₂)₂ [bis(dimethylamino)dimethylsilane]", "note": "C₄H₁₂NOSi* + H₂ → C₄H₁₃NOSi + H*. Its top has no imaginary vibration among the atoms that were moved, so it's very flat, or needs more of the face to move. Where a top has no imaginary vibration, its softest one is taken as the reaction's. In r²SCAN+rVV10 its products lie 0.58 eV above that top, which can matter more to its rate. The layer is crowded, in that its weakest molecule gains 0.8 eV less than a lone one in r²SCAN+rVV10. Any one molecule's loss can relieve that, so a fast loss may only thin the layer.", "r²SCAN+rVV10": 1.66, "rev-vdW-DF2": 1.62, "optB88-vdW": 1.67, "HSE06-D3(BJ)": 1.51, "ωB97M-V": 1.68}, {"member": "SiMe₃(NMe₂) [(dimethylamino)trimethylsilane]", "note": "C₃H₉OSi* + H₂ → C₃H₁₀OSi + H*. In r²SCAN+rVV10 its products lie 0.67 eV above that top, which can matter more to its rate. The layer is crowded, in that its weakest molecule gains 0.4 eV less than a lone one in r²SCAN+rVV10. Any one molecule's loss can relieve that, so a fast loss may only thin the layer.", "r²SCAN+rVV10": 1.53, "rev-vdW-DF2": 1.55, "optB88-vdW": 1.62, "HSE06-D3(BJ)": 1.46, "ωB97M-V": 1.71}, {"member": "aniline", "note": "C₆H₆N* + H₂ → aniline + H*. In r²SCAN+rVV10 its products lie 0.38 eV above that top, which can matter more to its rate. The layer is crowded, in that its weakest molecule gains 0.3 eV less than a lone one in r²SCAN+rVV10. Any one molecule's loss can relieve that, so a fast loss may only thin the layer.", "r²SCAN+rVV10": 1.16, "rev-vdW-DF2": 1.19, "optB88-vdW": 1.25, "HSE06-D3(BJ)": 1.22, "ωB97M-V": 1.42}, {"member": "hexyne [3-hexyne]", "note": "C₆H₁₁O* + H₂ → C₆H₁₂O + H*. In r²SCAN+rVV10 its products lie 0.36 eV above that top, which can matter more to its rate. The C₆H₁₂O that leaves is the enol. The ketone wasn't searched, and may leave sooner.", "r²SCAN+rVV10": 1.76, "rev-vdW-DF2": 1.88, "optB88-vdW": 1.89, "HSE06-D3(BJ)": 1.82, "ωB97M-V": 1.84}], "agreement": {"margin": 0.03, "all methods": {"on_each_member's_sign": {"agree": 10, "disagree": 0}, "on_each_pair's_order": {"agree": 35, "disagree": 3, "too_close_to_tell": 7}}, "rev-vdW-DF2 against r²SCAN+rVV10": {"on_each_member's_sign": {"agree": 10, "disagree": 0}, "on_each_pair's_order": {"agree": 37, "disagree": 1, "too_close_to_tell": 7}, "mean_difference": 0.009, "mean_absolute_difference_as_percent_of_the_mean_size": 3.6, "mean_absolute_difference_in_changes_between_members_as_percent_of_their_mean_size": 17.1}, "optB88-vdW against r²SCAN+rVV10": {"on_each_member's_sign": {"agree": 10, "disagree": 0}, "on_each_pair's_order": {"agree": 37, "disagree": 0, "too_close_to_tell": 8}, "mean_difference": 0.055, "mean_absolute_difference_as_percent_of_the_mean_size": 5.0, "mean_absolute_difference_in_changes_between_members_as_percent_of_their_mean_size": 15.8}, "HSE06-D3(BJ) against r²SCAN+rVV10": {"on_each_member's_sign": {"agree": 10, "disagree": 0}, "on_each_pair's_order": {"agree": 38, "disagree": 1, "too_close_to_tell": 6}, "mean_difference": -0.029, "mean_absolute_difference_as_percent_of_the_mean_size": 4.8, "mean_absolute_difference_in_changes_between_members_as_percent_of_their_mean_size": 18.8}, "ωB97M-V against r²SCAN+rVV10": {"on_each_member's_sign": {"agree": 10, "disagree": 0}, "on_each_pair's_order": {"agree": 38, "disagree": 0, "too_close_to_tell": 7}, "mean_difference": 0.143, "mean_absolute_difference_as_percent_of_the_mean_size": 10.9, "mean_absolute_difference_in_changes_between_members_as_percent_of_their_mean_size": 17.7}}}, {"quantity": "the fastest reaction's barrier from the bound molecule, in eV", "methods_and_checks": ["Each member is the first loss from one small, full layer, of a molecule from its better-held half (or of the nearest pairs, for a disulfide). A molecule's going back as it came is left out of the losses by heat. Which sorts were searched depends on what lies near those molecules, such as a proton of the face's, so a difference between members may be their packings' doing. A lower path, or another reaction altogether, may exist. Plane-wave PAW DFT on slabs in the DFT code. Learned potentials proposed the structures, r²SCAN+rVV10 converged them, and any other method is a single point on those. Energies have no zero-point terms. The fastest of the searched reactions is taken for each member, by transition-state theory at 250 °C and 10 Pa, so its sort can change along the series. No rate can exceed the gas's collisions with a site. A star marks what is bound to the surface, and an amorphous face is one small patch, whose sites may not be typical. A product can fall back until its by-product leaves, or until a further step uses it up, which is assumed to take a second. An H atom that splits off an arriving molecule on a metal is assumed not to return. This method's transition states missed our check against measurements: r²SCAN+rVV10 put 18 of 19, mostly of small molecules on silicon and metals, lower against the gas than experiments do, and was off by 0.38 eV on average (76% of their mean size, or 3.7 decades in a rate at 250 °C), and rev-vdW-DF2 by 0.30 eV (59%). A second check judged r²SCAN+rVV10's mean errors by pass marks that we fixed beforehand. Its measurements are mostly of small molecules, and its desorptions mostly of weakly bound ones, near 200 K. The 55 free-energy barriers to desorption from metals were 22% off, mostly too high, which passes, but is no better than guessing one value for all (rev-vdW-DF2 was 30% off, mostly too low, and misses). Without Au and Ag r²SCAN+rVV10's error is 32%, which would miss. The 31 on bare oxides and graphite were 18% off, which passes (rev-vdW-DF2 was 29% off, and misses). The 20 prefactors of desorption were 1.5 decades off, mostly too high, which only just passes, but is no better than guessing one value for all. The 16 free-energy barriers to a first reaction on metals were 26% off, mostly too low, which misses (rev-vdW-DF2 was 26% off, mostly too low, and misses). The 14 free-energy barriers to a layer's decomposition on metals were 51% off, mostly too high, which misses, and is no better than guessing one value for all (rev-vdW-DF2 was 50% off, and misses). The worst was four times too high, in a perfect layer that left its fragments no free site, and 3 more layers gave no value. The 10 chances that a precursor reacts at a collision were 4.2 decades off, too high in 8, which misses, and is no better than guessing one value for all (rev-vdW-DF2 was 4.0 decades off, too high in 8, and misses). About half of those references are our estimates from the dose that saturates a face, whereas the calculation is for its best site. The 12 chances that H₂ or CH₄ reacts at a collision with a metal were 1.6 decades off, too high in 12, which passes (rev-vdW-DF2 was 1.0 decades off, too high in 10, and passes). The 43 full layers' densities were 27% off, which misses. On metals the outcome was right for 42 of 43 molecules that react on heating, and 18 of 27 that leave whole, which misses. Another 5 of its slowest cases hadn't ended. No rate was checked for a precursor of Mo, Ru or Hf, on a native oxide, or for any precursor on a layer. These are calculated steps on ideal slabs, and no forecast of whether or where a film grows, even where the methods agree. A rule that we built on such steps called 22 of 50 published cases of selective deposition rightly (44%), where always saying “no selectivity” gets 25."], "members": [{"member": "AcOH [acetic acid]", "note": "C₂H₃O₂* + H₂ → AcOH + H*. In r²SCAN+rVV10 its products lie 0.62 eV above that top, which can matter more to its rate. The face has rearranged under the bound molecule, in that 1 of its Ta–O bonds parted. The binding includes that, and no barrier to it was searched for. The layer is crowded, in that its weakest molecule gains up to 0.5 eV less than a lone one in r²SCAN+rVV10. Any one molecule's loss can relieve that, so a fast loss may only thin the layer.", "r²SCAN+rVV10": 1.22, "rev-vdW-DF2": 1.25, "optB88-vdW": 1.32, "HSE06-D3(BJ)": 1.3, "ωB97M-V": 1.41}, {"member": "BuPO₃H₂ [butylphosphonic acid]", "note": "C₄H₁₀O₃P* + H₂ → BuPO₃H₂ + H*. In r²SCAN+rVV10 its products lie 1.98 eV above that top, which can matter more to its rate. The layer is crowded, in that its weakest molecule gains 0.7 eV less than a lone one in r²SCAN+rVV10. Any one molecule's loss can relieve that, so a fast loss may only thin the layer.", "r²SCAN+rVV10": 0.9, "rev-vdW-DF2": 0.81, "optB88-vdW": 0.9, "HSE06-D3(BJ)": 0.86, "ωB97M-V": 1.11}, {"member": "BuSH [butanethiol]", "note": "C₄H₉S* + H₂ → BuSH + H*. In r²SCAN+rVV10 its products lie 0.43 eV above that top, which can matter more to its rate.", "r²SCAN+rVV10": 1.19, "rev-vdW-DF2": 1.22, "optB88-vdW": 1.28, "HSE06-D3(BJ)": 1.23, "ωB97M-V": 1.34}, {"member": "EtOH [ethanol]", "note": "C₂H₅O* + H₂ → EtOH + H*. A stretch of its way has no located saddle, and a higher one may lie there. Its top has no imaginary vibration among the atoms that were moved, so it's very flat, or needs more of the face to move. Where a top has no imaginary vibration, its softest one is taken as the reaction's. In r²SCAN+rVV10 its products lie 0.78 eV above that top, which can matter more to its rate. The layer is crowded, in that its weakest molecule gains 0.4 eV less than a lone one in r²SCAN+rVV10. Any one molecule's loss can relieve that, so a fast loss may only thin the layer.", "r²SCAN+rVV10": 1.25, "rev-vdW-DF2": 1.2, "optB88-vdW": 1.3, "HSE06-D3(BJ)": 1.22, "ωB97M-V": 1.42}, {"member": "Hacac [acetylacetone (enol)]", "note": "C₅H₇O₂* + H₂ → Hacac + H*. In r²SCAN+rVV10 its products lie 1.17 eV above that top, which can matter more to its rate. The layer is crowded, in that its weakest molecule gains 1.1 eV less than a lone one in r²SCAN+rVV10. Any one molecule's loss can relieve that, so a fast loss may only thin the layer.", "r²SCAN+rVV10": 1.13, "rev-vdW-DF2": 1.19, "optB88-vdW": 1.27, "HSE06-D3(BJ)": 1.1, "ωB97M-V": 1.32}, {"member": "Si(nPr)(OMe)₃ [trimethoxy(propyl)silane]", "note": "C₅H₁₃O₃Si* + H₂ → C₅H₁₄O₃Si + H*. In r²SCAN+rVV10 its products lie 1.22 eV above that top, which can matter more to its rate. The layer is crowded, in that its weakest molecule gains 0.3 eV less than a lone one in r²SCAN+rVV10. Any one molecule's loss can relieve that, so a fast loss may only thin the layer.", "r²SCAN+rVV10": 1.85, "rev-vdW-DF2": 1.84, "optB88-vdW": 1.96, "HSE06-D3(BJ)": 1.87, "ωB97M-V": 2.02}, {"member": "SiMe₂(NMe₂)₂ [bis(dimethylamino)dimethylsilane]", "note": "C₄H₁₂NOSi* + H₂ → C₄H₁₃NOSi + H*. Its top has no imaginary vibration among the atoms that were moved, so it's very flat, or needs more of the face to move. Where a top has no imaginary vibration, its softest one is taken as the reaction's. In r²SCAN+rVV10 its products lie 0.58 eV above that top, which can matter more to its rate. The layer is crowded, in that its weakest molecule gains 0.8 eV less than a lone one in r²SCAN+rVV10. Any one molecule's loss can relieve that, so a fast loss may only thin the layer.", "r²SCAN+rVV10": 1.69, "rev-vdW-DF2": 1.66, "optB88-vdW": 1.72, "HSE06-D3(BJ)": 1.56, "ωB97M-V": 1.73}, {"member": "SiMe₃(NMe₂) [(dimethylamino)trimethylsilane]", "note": "C₃H₉OSi* + H₂ → C₃H₁₀OSi + H*. In r²SCAN+rVV10 its products lie 0.67 eV above that top, which can matter more to its rate. The layer is crowded, in that its weakest molecule gains 0.4 eV less than a lone one in r²SCAN+rVV10. Any one molecule's loss can relieve that, so a fast loss may only thin the layer.", "r²SCAN+rVV10": 1.6, "rev-vdW-DF2": 1.62, "optB88-vdW": 1.72, "HSE06-D3(BJ)": 1.54, "ωB97M-V": 1.79}, {"member": "aniline", "note": "C₆H₆N* + H₂ → aniline + H*. In r²SCAN+rVV10 its products lie 0.38 eV above that top, which can matter more to its rate. The layer is crowded, in that its weakest molecule gains 0.3 eV less than a lone one in r²SCAN+rVV10. Any one molecule's loss can relieve that, so a fast loss may only thin the layer.", "r²SCAN+rVV10": 1.24, "rev-vdW-DF2": 1.23, "optB88-vdW": 1.33, "HSE06-D3(BJ)": 1.3, "ωB97M-V": 1.55}, {"member": "hexyne [3-hexyne]", "note": "C₆H₁₁O* + H₂ → C₆H₁₂O + H*. In r²SCAN+rVV10 its products lie 0.36 eV above that top, which can matter more to its rate. The C₆H₁₂O that leaves is the enol. The ketone wasn't searched, and may leave sooner.", "r²SCAN+rVV10": 1.84, "rev-vdW-DF2": 1.91, "optB88-vdW": 1.97, "HSE06-D3(BJ)": 1.86, "ωB97M-V": 1.94}], "agreement": {"margin": 0.03, "all methods": {"on_each_member's_sign": {"agree": 10, "disagree": 0}, "on_each_pair's_order": {"agree": 35, "disagree": 2, "too_close_to_tell": 8}}, "rev-vdW-DF2 against r²SCAN+rVV10": {"on_each_member's_sign": {"agree": 10, "disagree": 0}, "on_each_pair's_order": {"agree": 36, "disagree": 0, "too_close_to_tell": 9}, "mean_difference": 0.002, "mean_absolute_difference_as_percent_of_the_mean_size": 2.9, "mean_absolute_difference_in_changes_between_members_as_percent_of_their_mean_size": 15.5}, "optB88-vdW against r²SCAN+rVV10": {"on_each_member's_sign": {"agree": 10, "disagree": 0}, "on_each_pair's_order": {"agree": 36, "disagree": 0, "too_close_to_tell": 9}, "mean_difference": 0.086, "mean_absolute_difference_as_percent_of_the_mean_size": 6.2, "mean_absolute_difference_in_changes_between_members_as_percent_of_their_mean_size": 13.9}, "HSE06-D3(BJ) against r²SCAN+rVV10": {"on_each_member's_sign": {"agree": 10, "disagree": 0}, "on_each_pair's_order": {"agree": 38, "disagree": 0, "too_close_to_tell": 7}, "mean_difference": -0.007, "mean_absolute_difference_as_percent_of_the_mean_size": 3.7, "mean_absolute_difference_in_changes_between_members_as_percent_of_their_mean_size": 19.4}, "ωB97M-V against r²SCAN+rVV10": {"on_each_member's_sign": {"agree": 10, "disagree": 0}, "on_each_pair's_order": {"agree": 38, "disagree": 1, "too_close_to_tell": 6}, "mean_difference": 0.172, "mean_absolute_difference_as_percent_of_the_mean_size": 12.4, "mean_absolute_difference_in_changes_between_members_as_percent_of_their_mean_size": 20.3}}}, {"quantity": "the fastest reaction's effective free-energy barrier G at 250 °C and 10 Pa, in eV, such that its rate for a site is (kT/h) exp(−G/kT)", "methods_and_checks": ["Each member is the first loss from one small, full layer, of a molecule from its better-held half (or of the nearest pairs, for a disulfide). A molecule's going back as it came is left out of the losses by heat. Which sorts were searched depends on what lies near those molecules, such as a proton of the face's, so a difference between members may be their packings' doing. A lower path, or another reaction altogether, may exist. Plane-wave PAW DFT on slabs in the DFT code. Learned potentials proposed the structures, r²SCAN+rVV10 converged them, and any other method is a single point on those. Energies have no zero-point terms. The fastest of the searched reactions is taken for each member, by transition-state theory at 250 °C and 10 Pa, so its sort can change along the series. No rate can exceed the gas's collisions with a site. A star marks what is bound to the surface, and an amorphous face is one small patch, whose sites may not be typical. A product can fall back until its by-product leaves, or until a further step uses it up, which is assumed to take a second. An H atom that splits off an arriving molecule on a metal is assumed not to return. This method's transition states missed our check against measurements: r²SCAN+rVV10 put 18 of 19, mostly of small molecules on silicon and metals, lower against the gas than experiments do, and was off by 0.38 eV on average (76% of their mean size, or 3.7 decades in a rate at 250 °C), and rev-vdW-DF2 by 0.30 eV (59%). A second check judged r²SCAN+rVV10's mean errors by pass marks that we fixed beforehand. Its measurements are mostly of small molecules, and its desorptions mostly of weakly bound ones, near 200 K. The 55 free-energy barriers to desorption from metals were 22% off, mostly too high, which passes, but is no better than guessing one value for all (rev-vdW-DF2 was 30% off, mostly too low, and misses). Without Au and Ag r²SCAN+rVV10's error is 32%, which would miss. The 31 on bare oxides and graphite were 18% off, which passes (rev-vdW-DF2 was 29% off, and misses). The 20 prefactors of desorption were 1.5 decades off, mostly too high, which only just passes, but is no better than guessing one value for all. The 16 free-energy barriers to a first reaction on metals were 26% off, mostly too low, which misses (rev-vdW-DF2 was 26% off, mostly too low, and misses). The 14 free-energy barriers to a layer's decomposition on metals were 51% off, mostly too high, which misses, and is no better than guessing one value for all (rev-vdW-DF2 was 50% off, and misses). The worst was four times too high, in a perfect layer that left its fragments no free site, and 3 more layers gave no value. The 10 chances that a precursor reacts at a collision were 4.2 decades off, too high in 8, which misses, and is no better than guessing one value for all (rev-vdW-DF2 was 4.0 decades off, too high in 8, and misses). About half of those references are our estimates from the dose that saturates a face, whereas the calculation is for its best site. The 12 chances that H₂ or CH₄ reacts at a collision with a metal were 1.6 decades off, too high in 12, which passes (rev-vdW-DF2 was 1.0 decades off, too high in 10, and passes). The 43 full layers' densities were 27% off, which misses. On metals the outcome was right for 42 of 43 molecules that react on heating, and 18 of 27 that leave whole, which misses. Another 5 of its slowest cases hadn't ended. No rate was checked for a precursor of Mo, Ru or Hf, on a native oxide, or for any precursor on a layer. These are calculated steps on ideal slabs, and no forecast of whether or where a film grows, even where the methods agree. A rule that we built on such steps called 22 of 50 published cases of selective deposition rightly (44%), where always saying “no selectivity” gets 25."], "members": [{"member": "AcOH [acetic acid]", "note": "C₂H₃O₂* + H₂ → AcOH + H*. In r²SCAN+rVV10 its products lie 0.62 eV above that top, which can matter more to its rate. In r²SCAN+rVV10 that rate is 10^-10.4 s⁻¹. The face has rearranged under the bound molecule, in that 1 of its Ta–O bonds parted. The binding includes that, and no barrier to it was searched for. The layer is crowded, in that its weakest molecule gains up to 0.5 eV less than a lone one in r²SCAN+rVV10. Any one molecule's loss can relieve that, so a fast loss may only thin the layer.", "r²SCAN+rVV10": 2.44, "rev-vdW-DF2": 2.39, "optB88-vdW": 2.53, "HSE06-D3(BJ)": 2.27, "ωB97M-V": 2.5}, {"member": "BuPO₃H₂ [butylphosphonic acid]", "note": "C₄H₁₀O₃P* + H₂ → BuPO₃H₂ + H*. In r²SCAN+rVV10 its products lie 1.98 eV above that top, which can matter more to its rate. In r²SCAN+rVV10 that rate is 10^-16.0 s⁻¹. The layer is crowded, in that its weakest molecule gains 0.7 eV less than a lone one in r²SCAN+rVV10. Any one molecule's loss can relieve that, so a fast loss may only thin the layer.", "r²SCAN+rVV10": 3.01, "rev-vdW-DF2": 2.7, "optB88-vdW": 3.06, "HSE06-D3(BJ)": 2.79, "ωB97M-V": 3.05}, {"member": "BuSH [butanethiol]", "note": "C₄H₉S* + H₂ → BuSH + H*. In r²SCAN+rVV10 its products lie 0.43 eV above that top, which can matter more to its rate. In r²SCAN+rVV10 that rate is 10^-8.6 s⁻¹.", "r²SCAN+rVV10": 2.25, "rev-vdW-DF2": 2.3, "optB88-vdW": 2.32, "HSE06-D3(BJ)": 2.29, "ωB97M-V": 2.35}, {"member": "EtOH [ethanol]", "note": "C₂H₅O* + H₂ → EtOH + H*. A stretch of its way has no located saddle, and a higher one may lie there. Its top has no imaginary vibration among the atoms that were moved, so it's very flat, or needs more of the face to move. Where a top has no imaginary vibration, its softest one is taken as the reaction's. In r²SCAN+rVV10 its products lie 0.78 eV above that top, which can matter more to its rate. In r²SCAN+rVV10 that rate is 10^-12.0 s⁻¹. The layer is crowded, in that its weakest molecule gains 0.4 eV less than a lone one in r²SCAN+rVV10. Any one molecule's loss can relieve that, so a fast loss may only thin the layer.", "r²SCAN+rVV10": 2.6, "rev-vdW-DF2": 2.46, "optB88-vdW": 2.65, "HSE06-D3(BJ)": 2.42, "ωB97M-V": 2.62}, {"member": "Hacac [acetylacetone (enol)]", "note": "C₅H₇O₂* + H₂ → Hacac + H*. In r²SCAN+rVV10 its products lie 1.17 eV above that top, which can matter more to its rate. In r²SCAN+rVV10 that rate is 10^-12.3 s⁻¹. The layer is crowded, in that its weakest molecule gains 1.1 eV less than a lone one in r²SCAN+rVV10. Any one molecule's loss can relieve that, so a fast loss may only thin the layer.", "r²SCAN+rVV10": 2.63, "rev-vdW-DF2": 2.38, "optB88-vdW": 2.76, "HSE06-D3(BJ)": 2.45, "ωB97M-V": 2.69}, {"member": "Si(nPr)(OMe)₃ [trimethoxy(propyl)silane]", "note": "C₅H₁₃O₃Si* + H₂ → C₅H₁₄O₃Si + H*. In r²SCAN+rVV10 its products lie 1.22 eV above that top, which can matter more to its rate. In r²SCAN+rVV10 that rate is 10^-18.6 s⁻¹. The layer is crowded, in that its weakest molecule gains 0.3 eV less than a lone one in r²SCAN+rVV10. Any one molecule's loss can relieve that, so a fast loss may only thin the layer.", "r²SCAN+rVV10": 3.28, "rev-vdW-DF2": 3.12, "optB88-vdW": 3.55, "HSE06-D3(BJ)": 3.38, "ωB97M-V": 3.28}, {"member": "SiMe₂(NMe₂)₂ [bis(dimethylamino)dimethylsilane]", "note": "C₄H₁₂NOSi* + H₂ → C₄H₁₃NOSi + H*. Its top has no imaginary vibration among the atoms that were moved, so it's very flat, or needs more of the face to move. Where a top has no imaginary vibration, its softest one is taken as the reaction's. In r²SCAN+rVV10 its products lie 0.58 eV above that top, which can matter more to its rate. In r²SCAN+rVV10 that rate is 10^-15.2 s⁻¹. The layer is crowded, in that its weakest molecule gains 0.8 eV less than a lone one in r²SCAN+rVV10. Any one molecule's loss can relieve that, so a fast loss may only thin the layer.", "r²SCAN+rVV10": 2.93, "rev-vdW-DF2": 2.89, "optB88-vdW": 2.96, "HSE06-D3(BJ)": 2.78, "ωB97M-V": 2.95}, {"member": "SiMe₃(NMe₂) [(dimethylamino)trimethylsilane]", "note": "C₃H₉OSi* + H₂ → C₃H₁₀OSi + H*. In r²SCAN+rVV10 its products lie 0.67 eV above that top, which can matter more to its rate. In r²SCAN+rVV10 that rate is 10^-13.1 s⁻¹. The layer is crowded, in that its weakest molecule gains 0.4 eV less than a lone one in r²SCAN+rVV10. Any one molecule's loss can relieve that, so a fast loss may only thin the layer.", "r²SCAN+rVV10": 2.72, "rev-vdW-DF2": 2.74, "optB88-vdW": 2.81, "HSE06-D3(BJ)": 2.63, "ωB97M-V": 2.87}, {"member": "aniline", "note": "C₆H₆N* + H₂ → aniline + H*. In r²SCAN+rVV10 its products lie 0.38 eV above that top, which can matter more to its rate. In r²SCAN+rVV10 that rate is 10^-9.3 s⁻¹. The layer is crowded, in that its weakest molecule gains 0.3 eV less than a lone one in r²SCAN+rVV10. Any one molecule's loss can relieve that, so a fast loss may only thin the layer.", "r²SCAN+rVV10": 2.32, "rev-vdW-DF2": 2.35, "optB88-vdW": 2.41, "HSE06-D3(BJ)": 2.38, "ωB97M-V": 2.58}, {"member": "hexyne [3-hexyne]", "note": "C₆H₁₁O* + H₂ → C₆H₁₂O + H*. In r²SCAN+rVV10 its products lie 0.36 eV above that top, which can matter more to its rate. In r²SCAN+rVV10 that rate is 10^-15.5 s⁻¹. The C₆H₁₂O that leaves is the enol. The ketone wasn't searched, and may leave sooner.", "r²SCAN+rVV10": 2.97, "rev-vdW-DF2": 3.08, "optB88-vdW": 3.09, "HSE06-D3(BJ)": 3.03, "ωB97M-V": 3.04}], "agreement": {"margin": 0.05, "all methods": {"on_each_member's_sign": {"agree": 10, "disagree": 0}, "on_each_pair's_order": {"agree": 32, "disagree": 3, "too_close_to_tell": 10}}, "rev-vdW-DF2 against r²SCAN+rVV10": {"on_each_member's_sign": {"agree": 10, "disagree": 0}, "on_each_pair's_order": {"agree": 35, "disagree": 1, "too_close_to_tell": 9}, "mean_difference": -0.074, "mean_absolute_difference_as_percent_of_the_mean_size": 4.3, "mean_absolute_difference_in_changes_between_members_as_percent_of_their_mean_size": 41.1}, "optB88-vdW against r²SCAN+rVV10": {"on_each_member's_sign": {"agree": 10, "disagree": 0}, "on_each_pair's_order": {"agree": 41, "disagree": 0, "too_close_to_tell": 4}, "mean_difference": 0.099, "mean_absolute_difference_as_percent_of_the_mean_size": 3.6, "mean_absolute_difference_in_changes_between_members_as_percent_of_their_mean_size": 17.6}, "HSE06-D3(BJ) against r²SCAN+rVV10": {"on_each_member's_sign": {"agree": 10, "disagree": 0}, "on_each_pair's_order": {"agree": 38, "disagree": 1, "too_close_to_tell": 6}, "mean_difference": -0.073, "mean_absolute_difference_as_percent_of_the_mean_size": 4.6, "mean_absolute_difference_in_changes_between_members_as_percent_of_their_mean_size": 36.2}, "ωB97M-V against r²SCAN+rVV10": {"on_each_member's_sign": {"agree": 10, "disagree": 0}, "on_each_pair's_order": {"agree": 40, "disagree": 1, "too_close_to_tell": 4}, "mean_difference": 0.078, "mean_absolute_difference_as_percent_of_the_mean_size": 2.9, "mean_absolute_difference_in_changes_between_members_as_percent_of_their_mean_size": 21.0}}}]}